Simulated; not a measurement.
{"formula": "NaSrFeH6", "space_group": "F-43m", "property": "band gap", "method": {"name": "HSE06, without phonons or spin–orbit coupling", "program": "dft", "known_error": "In our tests on 44 magnetic insulators of 3d metals, HSE06 missed the measured gap, mostly an edge of absorption, by 0.7 eV on average, and was usually too wide."}, "notes": ["Whether the gap is direct is judged in the zone of the magnetic cell, which is twice as large as the crystal's primitive cell and folds its bands.", "HSE06 can open a false gap in a magnetic chalcogenide, pnictide or intermetallic compound of V, Cr, Fe, Co or Ni that is really a metal, or make a real gap far too wide: in one of our tests three times the measured one.", "Excitations within a partly filled d shell can absorb light far below this gap.", "The remaining notes are on the crystal's structure and ground state.", "r²SCAN can choose the wrong magnetic order, or give one to a crystal that really has none.", "r²SCAN puts the magnetic metals Cr, Fe and Co too low in energy beside many of their compounds, so this crystal's energy above the hull may be too high."], "caution": "The crystal's structure or ground state is in some doubt; see the notes after the results.", "values": {"band_gap_eV": 3.37, "gap_type": "direct", "least_direct_gap_eV": 3.37, "sizes_of_the_largest_moments_within_atomic_spheres_μB": {"Fe": 0.86}}, "structure": {"cell": {"a": 7.309}, "sites": [["Na", "4a", 0, 0, 0], ["Sr", "4b", 0.5, 0.5, 0.5], ["Fe", "4c", 0.25, 0.25, 0.25], ["H", "24g", 0.0327, 0.25, 0.25]], "relaxed_in": "r²SCAN", "starting_structure": "a calculated one, made by putting other elements into a structure from the Materials Project or the Crystallography Open Database and relaxing it with the learned potential PET-OMat"}, "ground_state": {"method": "r²SCAN", "program": "dft", "energy_above_hull_meV_per_atom": 29, "band_gap_eV": 1.06, "magnetic_order": "antiferromagnetic"}, "notes_on_the_results": {"notes": ["The remaining notes are on the crystal's structure and ground state.", "In its magnetic order, a distortion strains the crystal by up to 2.0% and shifts atoms by up to 0.04 Å, which is averaged out in the structure that is given."]}, "run_times": {"this_property": ["HSE06 single point (18 atoms, 32 k-points, spin-polarised): 26 s on 16 vCPUs (Intel Xeon)."]}}